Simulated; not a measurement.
{"material": "amorphous HfSiO₄", "defect": "Co in place of Si", "method": "These results are calculated by density functional theory, in the hybrid HSE06 unless a key names another functional. The film is modelled by 6 periodic cells, with no surface, which were chosen from 8 for a low energy, a wide gap and few dangling bonds. First the learned potential PET-MAD-S 1.6 quenched them from the melt at about 70 K/ps, with springs to keep hot anions from pairing. r²SCAN then aged each by keeping whichever of over 100 local disturbances lowered it, and r²SCAN+rVV10 relaxed it to zero stress. Plain r²SCAN then relaxed its atoms once more. Each site is a random Si atom of a cell. The film only relaxes about the defect, and isn't melted or annealed with it, so an impurity that was there during growth may be bonded otherwise. Our plane-wave PAW DFT code relaxed each charge at fixed volume and spin, first in r²SCAN (500 eV) from distorted starts and from the neighbouring charges' structures, and then in HSE06 (450 eV) from the best of those, at Γ. Spin–orbit coupling and zero-point motion are left out. Charged cells have Kumagai and Oba's correction, and vertical levels that of Gake et al., both in our own code, with the film's dielectric constants from perturbation theory in r²SCAN, at Γ in one to three of its cells.", "known_error": "In our tests, mostly on vacancies, H and main-group guests in oxides and nitrides, a site's thermodynamic level in HSE06 moved by 0.05 eV in VASP at the same structures (root mean square), by 0.2 in a cell four times as large, and by 0.2 with 60% more starts, which moved a mean of six sites by 0.1. Most hardly moved, and a few by 1 eV or more. Those starts moved HSE06's vertical levels by 0.4 eV, and formation energies in both HSE06 and r²SCAN by 0.2, apart from two sites in Si₃N₄. Where we compared them, HSE06's gaps of such cells lay from about 1.5 eV under measured ones (SiO₂ and AlN) to about 1 over (Nb₂O₅), so whether a level near an edge is in a real film's gap isn't settled.", "check_against_measurements": "In HSE06, eleven vertical levels in amorphous oxides were 0.9 eV from measured absorption, photoemission and detrapping energies (root mean square), which misses our bar of 0.6, though an absorption also has the attraction that these leave out. The error in a change was 1.2 eV, against 2.1 for predicting none. HSE06's thermodynamic levels in two silicate glasses failed against redox potentials in melts: under 80% of pairs were in order, and changes were worse than predicting none. A melt compensates each charge and these cells don't, and the errors follow the defect's charge, by about 1 eV for each unit.", "definitions": "A level is the Fermi level at which two relaxed charges are equal in energy, whatever barrier lies between them. A vertical level keeps the atoms of its first charge, and has no attraction between electron and hole. Each method's edges are its own highest filled and lowest empty levels of the same cell with nothing added. They can be tail states, and they and the film's own traps can lie on the miscoordinated atoms that a fast quench leaves. U is the level at which a charge gains an electron less that at which it loses one. It is given only at sites where every carrier is on or beside the defect, and the spin on the Co changes in both steps with no bond between anions made or broken, so its mean needn't be the difference of the mean levels. A carrier counts as spread if under about half of it lies in a sphere of 15 atoms' volume. So small a cell can't hold a shallow, hydrogen-like state. A state with no unpaired electron is spin-restricted. Each method has its own state of each charge, which is the lowest that it found, except that one with a spread carrier has to be 0.7 eV lower to count, and one with a carrier trapped elsewhere 0.5 eV. Charges that weren't tried can be lower, as the film itself can trap further carriers. A bond is any contact within 0.45 Å of the covalent radii's sum that no third atom bridges at over 80°. Formation energies have the Fermi level at the method's own valence edge, and exchange atoms with fcc Co and Si. They leave out what the glass itself gained, where undoing the defect shows a gain. If the Co held all the change, its formal valence would be the charge plus 4. An atom's spin or share is that in its Voronoi cell.", "charges_tried": ["+1", "0", "−1", "−2", "−3"], "site": "5 of 6", "place_angstrom": [5.55, 4.38, 11.16], "bonds_of_the_Si_that_was_there_in_r2scan": "O at 1.59, O at 1.61, O at 1.62, O at 1.65 Å", "the_host_cells_atoms_by_number_of_bonds_in_r2scan": {"Hf": {"5": 5, "6": 9, "7": 4}, "O": {"2": 40, "3": 29, "4": 3}, "Si": {"4": 18}}, "structure_before_relaxing_made_from_the_r2scan_host": {"lattice_angstrom": [[11.917, 0.089, -0.048], [0.1, 10.959, -0.023], [-0.044, -0.022, 11.707]], "positions_angstrom": {"Hf1": [8.77, 1.28, 11.3], "Hf2": [3.52, 7.93, 1.06], "Hf3": [5.63, 10.28, 0.23], "Hf4": [7.26, 10.35, 9.0], "Hf5": [11.68, 1.98, 4.82], "Hf6": [3.83, 9.63, 4.35], "Hf7": [6.43, 8.06, 6.2], "Hf8": [4.87, 8.41, 9.19], "Hf9": [7.52, 6.52, 8.94], "Hf10": [10.15, 3.34, 2.2], "Hf11": [7.11, 8.44, 2.9], "Hf12": [7.24, 3.29, 9.19], "Hf13": [11.33, 5.19, 5.19], "Hf14": [0.29, 3.2, 10.49], "Hf15": [1.76, 10.79, 9.39], "Hf16": [8.92, 8.49, 11.28], "Hf17": [0.06, 0.48, 0.44], "Hf18": [10.35, 4.05, 7.98], "O19": [3.36, 3.97, 8.41], "O20": [3.06, 6.53, 9.05], "O21": [10.43, 0.71, 10.25], "O22": [10.52, 1.32, 3.08], "O23": [12.01, 10.23, 8.63], "O24": [5.75, 6.94, 8.07], "O25": [9.33, 9.65, 9.22], "O26": [10.73, 4.71, 10.14], "O27": [1.11, 6.04, 4.98], "O28": [8.04, 8.33, 4.79], "O29": [8.25, 10.84, 2.82], "O30": [1.53, 7.56, 7.08], "O31": [10.36, 8.79, 5.96], "O32": [9.82, 6.41, 4.9], "O33": [5.85, 2.89, 10.71], "O34": [8.52, 4.91, 8.46], "O35": [10.9, 3.3, 6.06], "O36": [6.68, 6.6, 2.67], "O37": [0.69, 7.6, 9.62], "O38": [2.1, 0.93, 7.92], "O39": [6.04, 6.36, 5.38], "O40": [10.88, 8.17, 11.49], "O41": [10.05, 0.55, 7.5], "O42": [5.52, 9.01, 1.8], "O43": [1.62, 1.9, 5.44], "O44": [7.21, 8.32, 9.88], "O45": [6.12, 0.85, 1.35], "O46": [4.07, 4.96, 10.86], "O47": [11.17, 2.48, 0.46], "O48": [8.79, 6.39, 10.75], "O49": [5.72, 9.12, 4.58], "O50": [7.51, 0.25, 7.24], "O51": [1.34, 0.48, 1.91], "O52": [11.59, 3.72, 3.56], "O53": [8.39, 8.41, 1.4], "O54": [8.7, 1.75, 5.4], "O55": [8.72, 2.66, 7.79], "O56": [5.89, 9.38, 7.68], "O57": [8.45, 2.06, 1.49], "O58": [3.17, 10.62, 5.87], "O59": [5.26, 4.59, 3.55], "O60": [1.71, 7.49, 0.34], "O61": [3.64, 10.64, 0.53], "O62": [10.53, 9.63, 3.43], "O63": [11.61, 11.06, 5.31], "O64": [3.98, 2.03, 6.62], "O65": [7.8, 10.4, 11.31], "O66": [11.17, 5.58, 7.12], "O67": [5.84, 3.29, 7.88], "O68": [8.3, 7.44, 7.07], "O69": [1.64, 4.57, 10.28], "O70": [4.63, 8.21, 11.17], "O71": [11.74, 2.81, 8.69], "O72": [3.7, 0.37, 3.22], "O73": [0.91, 9.76, 11.18], "O74": [3.19, 7.84, 5.03], "O75": [5.96, 4.7, 0.99], "O76": [5.39, 10.35, 9.91], "O77": [4.39, 4.5, 6.05], "O78": [10.21, 10.81, 1.0], "O79": [7.63, 1.3, 9.68], "O80": [8.87, 3.71, 3.67], "O81": [2.84, 9.01, 8.9], "O82": [6.82, 2.05, 3.62], "O83": [2.78, 9.19, 2.49], "O84": [6.51, 5.19, 10.09], "O85": [8.66, 3.46, 10.85], "O86": [9.91, 4.9, 1.0], "O87": [6.94, 3.88, 5.46], "O88": [0.75, 8.63, 4.77], "O89": [1.23, 1.33, 10.74], "O90": [4.13, 6.35, 1.94], "Si91": [8.7, 1.27, 6.96], "Si92": [7.29, 1.24, 2.34], "Si93": [7.84, 2.89, 4.58], "Si94": [0.51, 8.15, 11.15], "Si95": [2.66, 1.13, 6.41], "Si96": [5.65, 4.84, 5.11], "Si97": [10.5, 10.73, 8.84], "Si98": [9.23, 7.66, 5.71], "Si99": [9.9, 10.86, 2.62], "Si100": [9.46, 4.92, 11.15], "Si101": [11.31, 9.56, 4.89], "Si102": [1.93, 7.63, 8.61], "Si103": [4.38, 3.44, 7.26], "Si104": [5.5, 5.56, 2.29], "Si105": [2.92, 10.8, 1.99], "Si106": [3.04, 4.97, 9.63], "Si107": [1.69, 7.47, 5.45], "Co108": [5.55, 4.38, 11.16]}}, "gap_in_hse06_ev": 5.92, "gap_in_r2scan_ev": 4.71, "levels": [{"charges": "+1/0", "above_valence_edge_in_hse06_ev": 0.54, "below_conduction_edge_in_hse06_ev": 5.38, "above_valence_edge_in_r2scan_ev": 0.38}, {"charges": "0/−1", "above_valence_edge_in_hse06_ev": 1.7, "below_conduction_edge_in_hse06_ev": 4.22, "above_valence_edge_in_r2scan_ev": 1.45, "notes_on_hse06": ["Here the spin changes on the atoms beside the Co, and hardly on the Co itself."]}, {"charges": "−1/−2", "above_valence_edge_in_hse06_ev": 2.73, "below_conduction_edge_in_hse06_ev": 3.19, "above_valence_edge_in_r2scan_ev": 2.24}, {"charges": "−2/−3", "above_valence_edge_in_hse06_ev": 5.26, "below_conduction_edge_in_hse06_ev": 0.66, "above_valence_edge_in_r2scan_ev": 3.97}], "vertical_levels": [{"from_charge": "+1", "to_charge": "0", "above_valence_edge_in_hse06_ev": 1.87, "below_conduction_edge_in_hse06_ev": 4.05}, {"from_charge": "0", "to_charge": "+1", "above_valence_edge_in_hse06_ev": -0.41, "below_conduction_edge_in_hse06_ev": 6.33, "notes_on_hse06": ["Here it lies within the valence band."]}, {"from_charge": "0", "to_charge": "−1", "above_valence_edge_in_hse06_ev": 3.4, "below_conduction_edge_in_hse06_ev": 2.52}, {"from_charge": "−1", "to_charge": "−2", "above_valence_edge_in_hse06_ev": 3.99, "below_conduction_edge_in_hse06_ev": 1.93}, {"from_charge": "−2", "to_charge": "−1", "above_valence_edge_in_hse06_ev": 1.54, "below_conduction_edge_in_hse06_ev": 4.38}, {"from_charge": "−3", "to_charge": "−2", "above_valence_edge_in_hse06_ev": 3.38, "below_conduction_edge_in_hse06_ev": 2.54}], "u_by_charge_in_hse06_ev": {"−2": 2.53}, "states_in_hse06": [{"charge": "+1", "unpaired_electrons": 4, "carriers": "on or beside the defect", "lowest_of_the_charges_tried_at_fermi_levels": "below 0.54 eV", "formation_energy_in_r2scan_ev": 6.66, "correction_included_in_hse06_ev": 0.24, "bonds_of_the_added_Co": "O at 1.62, O at 1.72, O at 1.73, O at 1.75 Å", "atoms_with_most_spin": [{"atom": "Co108", "spin": 2.5}, {"atom": "O33", "spin": 0.55, "from_the_added_atom_angstrom": 1.6, "bonds": "Co at 1.62, Hf at 2.36 Å"}, {"atom": "O46", "spin": 0.31, "from_the_added_atom_angstrom": 1.7, "bonds": "Si at 1.64, Co at 1.75 Å"}, {"atom": "O75", "spin": 0.31, "from_the_added_atom_angstrom": 1.7, "bonds": "Si at 1.65, Co at 1.72 Å"}], "other_minima": [{"uncorrected_energy_over_this_in_hse06_ev": 0.23, "unpaired_electrons": 2}, {"uncorrected_energy_over_this_in_hse06_ev": 0.28, "unpaired_electrons": 2}, {"uncorrected_energy_over_this_in_hse06_ev": 0.4, "unpaired_electrons": 0}], "unpaired_electrons_tried_in_either_method": [0, 2, 4], "starts": {"HSE06": 9, "r²SCAN": 21}, "largest_force_ev_per_angstrom": 0.022, "relaxed_positions_of_atoms_that_moved_over_0.15_angstrom": {"Hf12": [7.38, 3.28, 9.13], "O19": [3.4, 3.91, 8.63], "O33": [5.89, 2.88, 10.91], "O36": [6.57, 6.47, 2.67], "O46": [4.05, 5.25, 10.95], "O59": [5.07, 4.59, 3.77], "O67": [5.8, 3.08, 8.07], "O69": [1.66, 4.6, 10.42], "O75": [5.76, 4.41, 1.26], "O77": [4.49, 4.6, 6.35], "O84": [6.5, 5.08, 9.97], "Si96": [5.64, 4.84, 5.27], "Si103": [4.38, 3.41, 7.43], "Si104": [5.33, 5.47, 2.46]}}, {"charge": "0", "unpaired_electrons": 5, "carriers": "on or beside the defect", "lowest_of_the_charges_tried_at_fermi_levels": "above 0.54 eV and below 1.70 eV", "formation_energy_in_r2scan_ev": 7.04, "bonds_of_the_added_Co": "O at 1.70, O at 1.76, O at 1.77, O at 1.82 Å", "atoms_with_most_spin": [{"atom": "Co108", "spin": 3.3}, {"atom": "O33", "spin": 0.78, "from_the_added_atom_angstrom": 1.7, "bonds": "Co at 1.70, Hf at 2.23 Å"}, {"atom": "O75", "spin": 0.29, "from_the_added_atom_angstrom": 1.8, "bonds": "Si at 1.61, Co at 1.76 Å"}, {"atom": "O46", "spin": 0.28, "from_the_added_atom_angstrom": 1.8, "bonds": "Si at 1.61, Co at 1.77 Å"}], "other_minima": [{"uncorrected_energy_over_this_in_hse06_ev": 0.15, "unpaired_electrons": 3}, {"uncorrected_energy_over_this_in_hse06_ev": 0.52, "unpaired_electrons": 1}], "unpaired_electrons_tried_in_either_method": [1, 3, 5], "starts": {"HSE06": 3, "r²SCAN": 20}, "largest_force_ev_per_angstrom": 0.022, "relaxed_positions_of_atoms_that_moved_over_0.15_angstrom": {"O19": [3.38, 3.88, 8.53], "O46": [3.98, 5.13, 10.9], "O59": [5.16, 4.62, 3.72], "O67": [5.83, 3.12, 7.94], "O75": [6.04, 4.53, 1.26], "O77": [4.44, 4.56, 6.24]}}, {"charge": "−1", "unpaired_electrons": 4, "carriers": "on or beside the defect", "lowest_of_the_charges_tried_at_fermi_levels": "above 1.70 eV and below 2.73 eV", "formation_energy_in_r2scan_ev": 8.49, "correction_included_in_hse06_ev": -0.01, "bonds_of_the_added_Co": "O at 1.78, O at 1.86, O at 1.86, O at 1.87 Å", "atoms_with_most_spin": [{"atom": "Co108", "spin": 3.18}, {"atom": "O75", "spin": 0.23, "from_the_added_atom_angstrom": 1.8, "bonds": "Si at 1.61, Co at 1.78 Å"}, {"atom": "O33", "spin": 0.18, "from_the_added_atom_angstrom": 1.9, "bonds": "Co at 1.86, Hf at 1.95, Hf at 2.35 Å"}, {"atom": "O84", "spin": 0.16, "from_the_added_atom_angstrom": 1.9, "bonds": "Co at 1.86, Hf at 2.01, Hf at 2.10 Å"}], "other_minima": [{"uncorrected_energy_over_this_in_hse06_ev": 0.36, "unpaired_electrons": 2}], "unpaired_electrons_tried_in_either_method": [0, 2, 4], "starts": {"HSE06": 2, "r²SCAN": 19}, "largest_force_ev_per_angstrom": 0.014, "relaxed_positions_of_atoms_that_moved_over_0.15_angstrom": {"Hf1": [7.45, 1.78, 11.46], "Hf2": [3.3, 7.44, 0.75], "Hf6": [3.97, 9.55, 4.01], "Hf12": [7.3, 3.41, 8.99], "Hf14": [0.24, 3.04, 10.49], "Hf16": [8.88, 8.76, 11.32], "Hf17": [-0.18, 0.4, 0.31], "O19": [3.54, 3.79, 8.72], "O20": [2.69, 6.22, 8.74], "O21": [10.54, 0.91, 10.27], "O22": [10.52, 1.2, 2.99], "O24": [5.77, 7.1, 8.12], "O25": [9.31, 9.87, 9.33], "O26": [10.63, 4.56, 10.14], "O27": [1.07, 6.1, 4.85], "O30": [1.62, 7.72, 6.87], "O31": [10.45, 8.64, 5.98], "O36": [6.48, 6.66, 2.76], "O37": [0.55, 7.62, 9.37], "O38": [2.24, 0.56, 7.78], "O39": [6.11, 6.4, 5.53], "O40": [10.76, 8.13, 11.29], "O42": [5.58, 9.33, 2.09], "O43": [1.54, 1.65, 5.37], "O45": [6.2, 1.02, 1.32], "O46": [3.91, 5.5, 10.9], "O47": [11.37, 2.48, 0.59], "O51": [1.17, 0.2, 1.72], "O53": [8.24, 8.42, 1.36], "O55": [8.76, 2.76, 7.66], "O58": [3.42, 10.61, 5.57], "O59": [5.16, 4.63, 3.81], "O60": [1.47, 7.2, 0.08], "O61": [3.62, 10.9, 0.31], "O62": [10.4, 9.51, 3.46], "O63": [11.42, 11.01, 5.31], "O64": [3.77, 2.13, 6.53], "O65": [7.53, 10.58, 11.31], "O67": [5.82, 2.87, 7.89], "O69": [1.67, 4.34, 10.47], "O70": [4.65, 8.3, 11.3], "O71": [11.87, 2.9, 8.58], "O72": [3.49, 0.25, 2.97], "O73": [0.89, 9.63, 11.1], "O74": [3.15, 7.85, 4.7], "O75": [5.91, 4.56, 1.27], "O77": [4.54, 4.57, 6.38], "O78": [10.16, 10.48, 0.99], "O79": [7.68, 1.42, 9.53], "O81": [2.86, 8.8, 8.95], "O83": [2.87, 8.99, 1.97], "O84": [6.4, 5.15, 9.76], "O85": [8.4, 3.62, 10.91], "O88": [0.74, 8.7, 4.61], "O90": [3.99, 6.2, 2.03], "Si94": [0.38, 8.07, 10.93], "Si95": [2.7, 0.97, 6.28], "Si96": [5.7, 4.88, 5.31], "Si97": [10.53, 10.92, 8.93], "Si102": [1.85, 7.55, 8.43], "Si103": [4.37, 3.32, 7.4], "Si104": [5.39, 5.51, 2.47], "Si105": [2.78, 10.66, 1.69], "Si107": [1.68, 7.54, 5.25], "Co108": [5.47, 4.54, 11.24]}}, {"charge": "−2", "unpaired_electrons": 3, "carriers": "on or beside the defect", "lowest_of_the_charges_tried_at_fermi_levels": "above 2.73 eV and below 5.26 eV", "formation_energy_in_r2scan_ev": 10.73, "correction_included_in_hse06_ev": 0.34, "bonds_of_the_added_Co": "O at 1.86, O at 1.96, O at 1.96, O at 2.04 Å", "atoms_with_most_spin": [{"atom": "Co108", "spin": 2.72}], "unpaired_electrons_tried_in_either_method": [1, 3], "starts": {"HSE06": 1, "r²SCAN": 17}, "largest_force_ev_per_angstrom": 0.016, "relaxed_positions_of_atoms_that_moved_over_0.15_angstrom": {"Hf1": [7.46, 1.78, 11.45], "Hf2": [3.32, 7.32, 0.64], "Hf3": [5.48, 10.26, 0.3], "Hf6": [3.98, 9.55, 3.96], "Hf8": [4.95, 8.53, 9.26], "Hf12": [7.27, 3.4, 9.0], "Hf14": [0.26, 3.04, 10.5], "Hf16": [8.84, 8.74, 11.31], "Hf17": [-0.2, 0.39, 0.3], "O19": [3.62, 3.82, 8.8], "O20": [2.52, 6.11, 8.62], "O21": [10.54, 0.9, 10.27], "O24": [5.75, 7.12, 8.09], "O25": [9.32, 9.85, 9.32], "O26": [10.66, 4.58, 10.15], "O27": [1.06, 6.13, 4.87], "O30": [1.59, 7.8, 6.87], "O31": [10.45, 8.63, 5.96], "O33": [5.97, 2.72, 10.73], "O36": [6.42, 6.67, 2.77], "O37": [0.51, 7.62, 9.36], "O38": [2.29, 0.47, 7.77], "O39": [6.13, 6.41, 5.54], "O40": [10.73, 8.13, 11.3], "O42": [5.59, 9.38, 2.12], "O43": [1.51, 1.61, 5.38], "O45": [6.2, 1.02, 1.32], "O46": [3.83, 5.73, 10.84], "O47": [11.38, 2.48, 0.59], "O51": [1.14, 0.12, 1.71], "O53": [8.23, 8.4, 1.37], "O55": [8.75, 2.77, 7.66], "O58": [3.48, 10.66, 5.51], "O59": [5.11, 4.66, 3.86], "O60": [1.44, 7.19, 0.07], "O61": [3.58, 10.88, 0.25], "O62": [10.38, 9.51, 3.45], "O63": [11.37, 11.01, 5.3], "O64": [3.69, 2.2, 6.58], "O65": [7.52, 10.55, 11.3], "O67": [5.83, 2.79, 7.86], "O69": [1.72, 4.3, 10.51], "O70": [4.7, 8.33, 11.33], "O71": [11.88, 2.91, 8.59], "O72": [3.45, 0.22, 2.9], "O73": [0.86, 9.63, 11.09], "O74": [3.14, 7.88, 4.7], "O75": [5.93, 4.48, 1.35], "O77": [4.58, 4.58, 6.45], "O78": [10.14, 10.49, 0.99], "O79": [7.75, 1.39, 9.52], "O81": [2.86, 8.72, 8.99], "O83": [2.9, 8.94, 1.91], "O84": [6.39, 5.13, 9.67], "O85": [8.43, 3.61, 10.89], "O88": [0.73, 8.72, 4.58], "O90": [3.97, 6.15, 2.01], "Si94": [0.35, 8.06, 10.93], "Si95": [2.71, 0.96, 6.28], "Si96": [5.69, 4.9, 5.33], "Si97": [10.53, 10.91, 8.93], "Si102": [1.81, 7.53, 8.41], "Si103": [4.39, 3.33, 7.45], "Si104": [5.38, 5.45, 2.47], "Si105": [2.76, 10.58, 1.63], "Si107": [1.67, 7.57, 5.25], "Co108": [5.42, 4.52, 11.26]}}, {"charge": "−3", "unpaired_electrons": 2, "carriers": "on or beside the defect", "lowest_of_the_charges_tried_at_fermi_levels": "above 5.26 eV", "formation_energy_in_r2scan_ev": 14.7, "correction_included_in_hse06_ev": 0.89, "bonds_of_the_added_Co": "O at 1.87, O at 1.95, O at 2.15 Å", "atoms_with_most_spin": [{"atom": "Co108", "spin": 2.05}], "unpaired_electrons_tried_in_either_method": [0, 2, 4], "starts": {"HSE06": 1, "r²SCAN": 17}, "largest_force_ev_per_angstrom": 0.035, "relaxed_positions_of_atoms_that_moved_over_0.15_angstrom": {"Hf1": [6.65, 2.63, 11.9], "Hf2": [3.37, 7.22, 0.46], "Hf3": [5.37, 10.36, 0.37], "Hf4": [7.2, 10.67, 9.33], "Hf6": [4.02, 9.56, 3.74], "Hf7": [6.43, 8.23, 6.28], "Hf8": [4.99, 8.56, 9.26], "Hf12": [7.31, 3.44, 9.04], "Hf14": [0.2, 3.03, 10.48], "Hf15": [1.95, 10.69, 9.54], "Hf16": [8.76, 8.64, 11.32], "Hf17": [-0.24, 0.44, 0.29], "Hf18": [10.47, 4.2, 7.96], "O19": [3.56, 3.87, 8.68], "O20": [2.26, 6.05, 8.42], "O21": [10.62, 1.12, 10.22], "O23": [12.09, 10.43, 8.73], "O24": [5.69, 7.15, 7.98], "O25": [9.33, 10.03, 9.54], "O26": [10.55, 4.56, 10.17], "O27": [1.06, 6.19, 4.83], "O30": [1.64, 7.92, 6.79], "O31": [10.45, 8.65, 5.94], "O33": [4.84, 2.43, 11.32], "O34": [8.59, 5.03, 8.32], "O36": [6.53, 6.54, 2.63], "O37": [0.46, 7.72, 9.27], "O38": [2.42, 0.33, 7.75], "O40": [10.7, 8.07, 11.26], "O42": [5.63, 9.25, 2.08], "O43": [1.45, 1.68, 5.52], "O45": [6.17, 1.01, 1.47], "O46": [3.74, 5.87, 10.54], "O47": [11.39, 2.52, 0.64], "O48": [8.66, 6.46, 10.73], "O50": [7.54, 0.5, 7.54], "O51": [1.12, 0.06, 1.7], "O53": [8.41, 8.28, 1.47], "O54": [8.76, 1.81, 5.56], "O55": [8.93, 2.71, 7.95], "O56": [5.96, 9.58, 7.75], "O57": [8.39, 2.15, 1.6], "O58": [3.4, 10.8, 5.19], "O59": [5.19, 4.62, 3.75], "O60": [1.45, 7.21, -0.06], "O61": [3.24, 10.52, -0.19], "O62": [10.42, 9.51, 3.43], "O63": [11.37, 11.04, 5.28], "O64": [3.75, 2.14, 6.56], "O65": [7.3, 10.18, 11.48], "O66": [11.27, 5.7, 7.01], "O67": [5.84, 2.89, 7.89], "O69": [1.67, 4.32, 10.45], "O70": [4.77, 8.31, 11.32], "O71": [11.94, 3.04, 8.53], "O72": [3.71, 0.07, 2.27], "O73": [0.74, 9.66, 11.09], "O74": [3.15, 7.94, 4.56], "O75": [6.18, 4.29, 1.29], "O76": [5.25, 10.46, 9.97], "O77": [4.55, 4.56, 6.31], "O78": [10.17, 10.52, 0.98], "O79": [7.23, 1.62, 10.09], "O81": [2.88, 8.64, 9.0], "O82": [6.91, 1.96, 3.81], "O83": [2.85, 8.8, 1.81], "O84": [6.31, 5.14, 9.54], "O85": [8.18, 3.85, 10.96], "O88": [0.74, 8.78, 4.54], "O90": [4.13, 5.96, 1.72], "Si91": [8.8, 1.34, 7.11], "Si92": [7.4, 1.2, 2.48], "Si94": [0.3, 8.08, 10.87], "Si95": [2.71, 0.93, 6.26], "Si96": [5.71, 4.93, 5.25], "Si97": [10.59, 10.97, 9.01], "Si100": [9.31, 5.01, 11.18], "Si102": [1.76, 7.58, 8.34], "Si103": [4.4, 3.34, 7.37], "Si104": [5.51, 5.33, 2.31], "Si105": [2.64, 10.38, 1.33], "Si106": [2.78, 5.02, 9.54], "Si107": [1.7, 7.64, 5.18], "Co108": [5.02, 4.16, 10.62]}}]}